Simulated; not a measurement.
{"formula": "ZnH2Se2O8", "space_group": "P2_1/c", "property": "effective masses", "method": {"name": "r²SCAN without spin–orbit coupling or phonons, as the bare bands' conductivity masses, averaged over each edge's carriers at 300 K", "program": "The DFT code and BoltzTraP2 26.3.1", "known_error": "We have no test on bands as narrow as its holes', whose masses depend strongly on the functional, and whose real carriers often hop as small polarons, while in our tests the electrons' masses of 12 semiconductors were 8% off HSE06's."}, "notes": ["A carrier's mass is the harmonic mean over directions.", "The distance to the next band is the least at one k-point, among the states within 0.1 eV of the edge.", "The remaining notes are on the crystal's structure and ground state.", "The gap in r²SCAN is typically 20 to 30% too narrow, by our tests."], "values": {"electron_mass_mₑ": 0.55, "electron_masses_by_direction_mₑ": {"along b": 0.51, "at 12° from a": 0.53, "at 12° from the normal to the ab plane": 0.62}, "electron_density_of_states_mass_mₑ": 0.55, "effective_density_of_conduction_states_at_300_K_per_cm3": 1e+19, "conduction_bottom_at": "Γ", "distance_to_the_next_conduction_band_eV": 1.41, "hole_mass_mₑ": 6.2, "hole_masses_by_direction_mₑ": {"at 2° from a": 4.3, "along b": 6.6, "at 2° from the normal to the ab plane": 9.7}, "hole_density_of_states_mass_mₑ": 7.9, "effective_density_of_valence_states_at_300_K_per_cm3": 5.5e+20, "valence_top_at": "Γ", "distance_to_the_next_valence_band_eV": 0.0}, "structure": {"cell": {"a": 5.053, "b": 8.673, "c": 8.266, "beta": 118.89}, "sites": [["Zn", "2a", 0, 0, 0], ["H", "4e", 0.4277, 0.0092, 0.6429], ["Se", "4e", 0.3305, 0.6833, 0.2852], ["O", "4e", 0.0388, 0.6347, 0.3068], ["O", "4e", 0.3086, 0.5883, 0.0965], ["O", "4e", 0.3138, 0.6353, 0.7253], ["O", "4e", 0.3474, 0.1442, 0.0333]], "relaxed_in": "r²SCAN", "starting_structure": "a measured one from the Crystallography Open Database"}, "ground_state": {"method": "r²SCAN", "program": "dft", "energy_above_hull_meV_per_atom": 15, "magnetic_order": "none"}, "run_times": {"this_property": ["r²SCAN single point with band energies, 5 runs (26 atoms, 36 k-points): from 11 s (bands at 53 k-points) to 36 s (bands at 254 k-points) on 16 vCPUs (AMD EPYC), summing to 2.0 min.", "r²SCAN single point with band energies (26 atoms, 36 k-points, bands at 12 k-points): 15 s on 4 vCPUs (AMD EPYC).", "BoltzTraP2, band interpolation and Boltzmann transport (26 atoms, 9 bands, 571 irreducible k-points): 22 s on 4 vCPUs (Intel Xeon).", "Together these used 34 vCPU-minutes."]}}